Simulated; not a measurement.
{"formula": "ScNi5", "space_group": "P6/mmm", "property": "pair of antisites", "of": {"defect": "Ni and Sc on each other's sites", "charge": 0}, "method": {"name": "r²SCAN supercell, relaxed in a fixed cell", "program": "dft", "known_error": "It wasn't checked against measurement; in our tests larger cells changed it by up to 0.52 eV, and may change it by more where the two atoms aren't neighbours or leave their sites."}, "notes": ["Two nearby atoms of unlike elements, from among Ni and Sc, were exchanged in a ferromagnetic supercell of 72 atoms that repeats every 9.4 Å, and all atoms were relaxed in the fixed cell.", "An element's sites are numbered in the order in which the structure lists them.", "The remaining notes are on the crystal's structure and ground state.", "r²SCAN can give a metal moments that are too large, or that the real one lacks, and can choose the wrong order."], "values": {"energy_to_exchange_two_nearby_atoms_eV": 2.18}, "structure": {"cell": {"a": 4.701, "c": 3.916}, "sites": [["Sc", "1a", 0, 0, 0], ["Ni", "2c", "1/3", "2/3", 0], ["Ni", "3g", 0.5, 0, 0.5]], "relaxed_in": "r²SCAN", "starting_structure": "a measured one from the Crystallography Open Database"}, "ground_state": {"method": "r²SCAN", "program": "dft", "energy_above_hull_meV_per_atom": 14, "magnetic_order": "ferromagnetic"}, "notes_on_the_results": {"notes": ["The cheapest pair is Ni2–Sc (3.06 Å), whose exchange takes 2.18 eV.", "The mean distance to the atoms that were nearest to each site goes from 2.37 to 2.72 Å with Sc on Ni2's site (8 Ni, which end at 2.49 to 2.90 Å) and from 2.71 to 2.75 Å with Ni on Sc's site (6 Ni, which end at 2.64 to 2.96 Å). The distances that shorten by 0.4 Å or more, to under 3.6 Å, are 2 Ni–Sc from 4.07 to 2.70 Å, 1 Ni–Sc from 3.92 to 3.04 Å, 3 Ni–Ni from 3.06 to 2.60 Å, 5 Ni–Ni from 4.07 to 2.80 Å, 2 Ni–Sc from 4.09 to 3.31 Å, 4 Ni–Ni from 4.07 to 2.96 Å and 5 more, which may include new bonds. In all, 10 Ni and 1 Sc move by 0.6 to 1.0 Å.", "The exchanged atoms' moments: Ni +0.7 μB, against +0.5 on its own site. Each is counted in a sphere whose size follows the atom's shortest bond, so part of a change can come from that. It changes the crystal's net moment by −0.20 μB.", "A learned potential (PET-OMat) gave DFT its first guess, and found no other low minimum by pushing the atoms around this pair, leaving aside any in which it goes back. A further pair was relaxed only with that potential, which puts Ni1–Sc (2.71 Å) higher, though it can misrank them."]}, "run_times": {"this_property": ["The learned potential PET-OMat, relaxations of a supercell with an antisite pair (72 atoms, 2 defect positions): 62 s on 16 vCPUs (Intel Xeon).", "r²SCAN relaxation in a fixed cell, 2 runs (72 atoms, 3×3×3 k-mesh, spin-polarised): 5.1 min (5 steps) and 6.2 min (7 steps) on 16 vCPUs (Intel Xeon).", "r²SCAN single point, 4 runs (72 atoms, spin-polarised): from 2.2 min (3×3×3 k-mesh) to 15 min (180 k-points) on 16 vCPUs, summing to 24 min.", "r²SCAN single point, 2 runs (6 atoms, spin-polarised): 11 s (324 k-points) and 29 s (2,160 k-points) on 4 vCPUs (AMD EPYC).", "Together these used 9.7 vCPU-hours.", "Its runs, timed or not, include those on the perfect crystal."]}}